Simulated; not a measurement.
{"formula": "AuAlSe2", "space_group": "P4_2/m", "property": "Seebeck coefficient against doping and temperature", "of": {"carriers": "holes"}, "method": {"name": "Boltzmann equation at a constant relaxation time, on r²SCAN's bands with spin–orbit coupling and without rVV10", "program": "The DFT code and BoltzTraP2 26.3.1", "known_error": "In our only tests with gaps over 1 eV in r²SCAN, on three oxides and TiCoSb, whose gaps reach 2.2 eV, it fell short of all 14 measured coefficients, typically by a third."}, "notes": ["BoltzTraP2 interpolated the bands from 376 k-points that symmetry leaves distinct, and misses further points near the edges by about 1 meV.", "Each mass is that of one parabolic band with as many holes and the same conductivity or Seebeck coefficient.", "The values without an axis are for grains of all orientations side by side.", "While one sign of carrier conducts, the coefficient depends on how the relaxation time changes with energy, and not on its length. The second set of values has scattering in proportion to the density of states, which in doped crystals missed measurements by more, nearly always falling short, and sometimes had the wrong sign.", "The highest power factor is sought among the dopings of 10¹⁷ to 10²¹ per cm³ that give the coefficient the carriers' own sign, and leave the Fermi level within 0.5 eV of the gap.", "Doping only moves the Fermi level in the static crystal's bands, which is crude at 10²¹ per cm³. Phonon drag and polarons are left out, and whether the crystal can be so doped or so heated isn't calculated.", "The remaining notes are on the crystal's structure and ground state.", "The gap in r²SCAN+rVV10 is typically 20 to 30% too narrow, by our tests.", "With spin–orbit coupling a gap in r²SCAN+rVV10 is usually too narrow, so it needn't be nearer the real one than the gap without."], "caution": "The crystal's structure or ground state is in some doubt; see the notes after the results.", "values": {"net_doping_per_cm3": [1e+18, 1e+19, 1e+20, 1e+21], "seebeck_coefficient_microvolt_per_K": {"300 K": [524, 328, 149, 41], "600 K": [621, 423, 232, 80], "900 K": [681, 483, 288, 118]}, "seebeck_coefficient_with_scattering_by_density_of_states_microvolt_per_K": {"300 K": [465, 270, 98, -8], "600 K": [555, 357, 167, 10], "900 K": [611, 413, 218, 42]}, "seebeck_coefficient_by_axis_microvolt_per_K": {"a": {"300 K": [530, 334, 155, 41], "600 K": [628, 430, 239, 81], "900 K": [687, 489, 294, 122]}, "c": {"300 K": [519, 323, 143, 41], "600 K": [614, 417, 226, 79], "900 K": [675, 477, 283, 114]}}, "conductivity_over_relaxation_time_1e18_per_ohm_m_s": {"300 K": [0.038, 0.37, 3.5, 23], "600 K": [0.031, 0.31, 2.9, 20], "900 K": [0.023, 0.23, 2.2, 16]}, "conductivity_over_relaxation_time_by_axis_1e18_per_ohm_m_s": {"a": {"300 K": [0.026, 0.26, 2.5, 18], "600 K": [0.022, 0.22, 2.1, 15], "900 K": [0.017, 0.17, 1.7, 12]}, "c": {"300 K": [0.061, 0.61, 5.6, 33], "600 K": [0.048, 0.47, 4.5, 29], "900 K": [0.035, 0.35, 3.3, 23]}}, "fermi_level_below_the_valence_band_top_eV": {"300 K": [-0.09, -0.03, 0.05, 0.22], "600 K": [-0.25, -0.13, 0.0, 0.19], "900 K": [-0.44, -0.26, -0.07, 0.15]}, "conductivity_mass_in_electron_masses": {"300 K": [0.75, 0.76, 0.8, 1.2], "600 K": [0.92, 0.92, 0.97, 1.4], "900 K": [1.2, 1.2, 1.3, 1.8]}, "seebeck_mass_in_electron_masses": {"300 K": [1.3, 1.3, 1.3, 1.4], "600 K": [1.3, 1.3, 1.4, 1.4], "900 K": [1.4, 1.4, 1.4, 1.5]}, "highest_power_factor_over_relaxation_time_1e10_W_per_m_K2_s": {"300 K": 7.8, "600 K": 18, "900 K": 26}, "doping_at_that_power_factor_per_cm3": {"300 K": 1e+20, "600 K": 3e+20, "900 K": 4e+20}, "seebeck_coefficient_at_that_power_factor_microvolt_per_K": {"300 K": 136, "600 K": 158, "900 K": 172}, "gap_of_these_bands_eV": 2.79}, "structure": {"cell": {"a": 5.921, "c": 6.271}, "sites": [["Au", "2c", 0, 0.5, 0], ["Al", "2e", 0, 0, 0.25], ["Se", "4j", 0.2571, 0.18, 0]], "relaxed_in": "r²SCAN+rVV10", "starting_structure": "a calculated one from the Open Quantum Materials Database"}, "ground_state": {"method": "r²SCAN+rVV10", "program": "dft", "energy_above_hull_meV_per_atom": 66, "magnetic_order": "none"}, "notes_on_the_results": {"notes": ["The bands have a gap of 2.79 eV, against a gap of 2.90 eV without spin–orbit coupling.", "Within 0.3 eV of their top, the valence bands have maxima at R (2 valleys). Valleys with a barrier of under 15 meV between them count as one.", "The remaining notes are on the crystal's structure and ground state.", "Another structure of this formula, one built by analogy with a form of AuAlTe₂, in space group Ibam, lies 65 meV per atom below the crystal."]}, "run_times": {"this_property": ["r²SCAN single point, 2 runs (8 atoms): 6 s (48 k-points) and 10 s (200 k-points) on 4 vCPUs (AMD EPYC).", "r²SCAN single point with band energies, 5 runs (8 atoms, 48 k-points): from 8 s (bands at 25 k-points) to 13 s (bands at 63 k-points) on 4 vCPUs (AMD EPYC), summing to 48 s.", "r²SCAN+SOC single point with band energies, 3 runs (8 atoms, 48 k-points): from 13 s (bands at 35 k-points) to 68 s (bands at 163 k-points) on 16 vCPUs (Intel Xeon), summing to 2.2 min.", "BoltzTraP2, band interpolation and Boltzmann transport (8 atoms, 11 bands, 376 irreducible k-points): 6 s on 4 vCPUs (AMD EPYC).", "BoltzTraP2, band interpolation and search for valleys (8 atoms, 11 bands, 376 irreducible k-points): 4 s on 4 vCPUs (AMD EPYC).", "Together these used 41 vCPU-minutes."]}}